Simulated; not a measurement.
{"formula": "W2MoS6", "space_group": "P-6m2", "property": "band gap", "method": {"name": "HSE06, without phonons or spin–orbit coupling, but for the values that name the coupling", "program": "dft", "known_error": "In our tests on 150 semiconductors to which it gave 1 to 4 eV, HSE06 missed the measured gap by 0.3 eV on average, and was up to about 1 eV too narrow in ionic ones."}, "notes": ["The change that spin–orbit coupling makes to the gap is from HSE06 made self-consistent with it."], "caution": "The crystal's structure or ground state is in some doubt; see the notes after the results.", "values": {"band_gap_eV": 1.42, "gap_type": "indirect", "valence_top_at": "A", "conduction_bottom_at": "K", "least_direct_gap_eV": 1.9, "least_direct_gap_at": "H", "band_gap_with_spin_orbit_eV": 1.39, "least_direct_gap_with_spin_orbit_eV": 1.63}, "structure": {"cell": {"a": 3.17, "c": 19.293}, "sites": [["W", "2g", 0, 0, 0.3231], ["Mo", "1c", "1/3", "2/3", 0], ["S", "2g", 0, 0, 0.0807], ["S", "2h", "1/3", "2/3", 0.2421], ["S", "2h", "1/3", "2/3", 0.404]], "relaxed_in": "r²SCAN+rVV10", "starting_structure": "a calculated one from the Alexandria database"}, "ground_state": {"method": "r²SCAN+rVV10", "program": "dft", "energy_above_hull_meV_per_atom": 8, "band_gap_eV": 1.05, "band_gap_with_spin_orbit_eV": 1.03, "magnetic_order": "none"}, "notes_on_the_results": {"notes": ["The remaining notes are on the crystal's structure and ground state.", "The crystal's relaxation moved far from the starting structure."]}, "run_times": {"this_property": ["HSE06 single point with band energies, 2 runs (9 atoms): 10 s (27 k-points, bands at 2 k-points) and 28 s (162 k-points, bands at 1 k-point) on 16 vCPUs (AMD EPYC).", "HSE06+SOC single point with band energies (9 atoms, 27 k-points, bands at 2 k-points): 53 s on 16 vCPUs (AMD EPYC).", "Together these used 24 vCPU-minutes."]}}